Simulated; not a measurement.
{"formula": "ZrRu3B2", "space_group": "P6/mmm", "property": "plasma frequency and Fermi velocity", "method": {"name": "r²SCAN", "program": "The DFT code and BoltzTraP2 26.3.1", "known_error": "In our tests on 28 metals, its plasma frequencies missed the measured ones by 13% in the median and were mostly too high, most of all in the magnets Fe and FeSn, at 1.7 and 2.6 times the measured."}, "notes": ["BoltzTraP2 interpolated the bands from 1539 irreducible k-points. The sums over the Fermi surface are at 300 K, without spin–orbit coupling. The plasma frequency is Drude's, unscreened. All electrons are taken to have one mean free path λ, which isn't calculated. Correlations that make electrons heavier are left out.", "These are the figures of the magnetic order that is given, and can change much with that order."], "caution": "The crystal's structure or ground state is in some doubt; see the notes after the results.", "values": {"plasma_frequency_eV": 4.86, "rms_fermi_velocity_1e5_m_per_s": 3.75, "resistivity_times_mean_free_path_1e-16_ohm_m2": 9.11, "lowest_plasma_frequency_eV": 4.05, "highest_plasma_frequency_eV": 6.15, "resistivity_times_mean_free_path_along_best_axis_1e-16_ohm_m2": 6.24, "resistivity_times_mean_free_path_along_worst_axis_1e-16_ohm_m2": 11.8}, "structure": {"cell": {"a": 5.415, "c": 2.969}, "sites": [["Zr", "1a", 0, 0, 0], ["Ru", "3g", 0.5, 0, 0.5], ["B", "2c", "1/3", "2/3", 0]], "relaxed_in": "r²SCAN", "starting_structure": "a calculated one from the Alexandria database"}, "ground_state": {"method": "r²SCAN", "program": "dft", "energy_above_hull_meV_per_atom": 51, "magnetic_order": "antiferromagnetic", "kind_of_order_is_decided_in_this_method": false}, "notes_on_the_results": {"notes": ["The plasma frequency is 4.05 eV in the ab plane and 6.15 along c, with a root mean square of 4.86. On their own k-mesh, these sums have 0.81 states per eV and atom at the Fermi level.", "The resistivity times λ is 11.8 × 10⁻¹⁶ Ω m² in the ab plane and 6.24 along c, with a harmonic mean of 9.11.", "The remaining notes are on the crystal's structure and ground state.", "The magnetic order is undecided, since the lowest states are too close to rank with confidence. DFT often gives a metal weak moments that the real one lacks, so this one's may not be real."]}, "run_times": {"this_property": ["r²SCAN single point with band energies, 9 runs (12 atoms, 850 k-points, spin-polarised): from 24 s (bands at 240 k-points) to 45 s (bands at 513 k-points) on 16 vCPUs (AMD EPYC), summing to 5.2 min.", "BoltzTraP2, band interpolation and Boltzmann transport, 4 runs (12 atoms, 20 bands): from 13 s (240 irreducible k-points) to 35 s (1,539 irreducible k-points) on 4 vCPUs (Intel Xeon), summing to 78 s.", "Together these used 89 vCPU-minutes."]}}